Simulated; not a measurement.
{"formula": "ZnAu2O4", "space_group": "I4_1/amd", "property": "electric field gradients and quadrupole couplings", "method": {"name": "r²SCAN", "program": "dft", "known_error": "These runs use's own PAW data, which differ from the ground state's."}, "notes": ["The gradients are for atoms at rest. Vzz is the tensor's principal value of largest size. A coupling is the size of eQVzz/h, for the isotope's tabulated quadrupole moment Q (Stone, IAEA, INDC(NDS)-0833, 2021).", "Spin–orbit coupling is left out, which can move the gradients at and beside Au. In our tests it moved some heavy elements' by next to nothing, and Bi's in Bi₂Se₃ by over half.", "The remaining notes are on the crystal's structure and ground state.", "The gap of an oxide of Zn, Cd, In or tetravalent Sn in r²SCAN is often half the real one."], "values": {"sites": {"Zn": {"Vzz_1e21_V_per_m2": 1.09, "asymmetry": 0.0, "isotope": "67Zn", "quadrupole_coupling_size_MHz": 3.22, "highest_NQR_line_MHz": 0.967}, "Au": {"Vzz_1e21_V_per_m2": -9.91, "asymmetry": 0.11, "Vzz_axis": "at 52° to its shortest bond (to O)", "isotope": "197Au", "quadrupole_coupling_size_MHz": 131, "highest_NQR_line_MHz": 65.7}, "O": {"Vzz_1e21_V_per_m2": -16.1, "asymmetry": 0.04, "isotope": "17O", "quadrupole_coupling_size_MHz": 9.96, "highest_NQR_line_MHz": 2.99}}}, "structure": {"origin_choice": 2, "cell": {"a": 5.85, "c": 11.588}, "sites": [["Zn", "4a", 0, 0.75, 0.125], ["Au", "8d", 0, 0, 0.5], ["O", "16h", 0, 0.0238, 0.221]], "relaxed_in": "r²SCAN", "starting_structure": "a guess, made by putting other elements into another crystal's structure, and relaxing or resizing it with learned potentials"}, "ground_state": {"method": "r²SCAN", "program": "dft", "energy_above_hull_meV_per_atom": 91, "magnetic_order": "none"}, "notes_on_the_results": {"notes": ["Among the atoms of Au, Vzz lies along 4 different directions.", "By Löwdin's projections in the DFT code, Au's d orbitals hold 8.98 electrons, and dxy + dx²−y² − (dxz + dyz)/2 − dz² is +0.04, with z along the axis of Vzz. These counts move charge from anions to cations, so they compare only between sites with like neighbours, and to about 0.03 electron. A positive imbalance makes Vzz more positive, but uneven p orbitals, which aren't counted, often outweigh it.", "The gradient at Au is less sure than the known error says. Those of linear gold(I) were 11 to 38% too small, and those of square-planar gold(III) up to 1.9 mm/s off, most of all where the measured one is near zero.", "The remaining notes are on the crystal's structure and ground state.", "The crystal lies 91 meV per atom above another structure of this formula, one from our own calculations in space group C2/m."]}, "run_times": {"this_property": ["r²SCAN single point with electric field gradients (14 atoms, 200 k-points): 16 s on 4 vCPUs (Intel Xeon).", "r²SCAN single point (14 atoms, 200 k-points): 14 s on 4 vCPUs (AMD EPYC).", "Together these used 2.0 vCPU-minutes."]}}